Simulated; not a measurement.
{"formula": "Ag2BiSbS4", "space_group": "Imma", "property": "orbital make-up of the electronic states", "method": {"name": "r²SCAN, with Löwdin's projections of the states", "program": "our DFT code", "known_error": "In our tests on 61 crystals, our DFT code and VASP agreed within 0.05 eV on a centre and 1 point on a share nine times in ten, but another choice of orbitals often changes a share by 10 to 60% of itself, and typically moves a centre by 0.1 eV, or by 0.3 for an early metal's d and 0.7 for a metal's p."}, "notes": ["Our DFT code projects the states on free atoms' orbitals, made orthogonal by Löwdin's method, and our own script averages over energy, so counts and shares are approximate.", "A shell's centre is the mean energy of the middle 80% of its filled states, over all its element's atoms, and its marks are the means around their 10% and 90% points. Its count includes its share of the bonds, so a formally empty shell has one too.", "Energies are from the valence-band top, and states are counted down to −12 eV, or −17 for Bi 6s, Bi 6p, Sb 5s, Sb 5p and S 3p. A shell may have gaps between its marks, so its centre is a mean and needn't be a level. Weight in a distant band can pull a mark far out, and the centre too.", "The shares of the highest filled and the lowest empty state are means over any states that are degenerate with them. Those within 0.3 eV can differ, since a flatter band nearby can outweigh that state.", "The rest of the states lies in shells that aren't named, such as most elements' outer s, or in no orbital, as between the atoms. Most metals' empty p shells aren't projected on, so their neighbours' counts and shares take in part of that weight.", "These states are calculated without spin–orbit coupling, which would split Bi 6p and Sb 5p.", "The remaining notes are on the crystal's structure and ground state.", "r²SCAN puts Cu's and Ag's filled d levels too high, so such a compound's gap is typically 0.6 to 1.1 eV too narrow, and can close.", "With spin–orbit coupling a gap in r²SCAN is usually too narrow, so it needn't be nearer the real one than the gap without."], "structure": {"cell": {"a": 7.874, "b": 7.937, "c": 11.179}, "sites": [["Ag", "4a", 0, 0, 0], ["Ag", "4c", 0.25, 0.25, 0.25], ["Bi", "4b", 0, 0, 0.5], ["Sb", "4d", 0.25, 0.25, 0.75], ["S", "8h", 0, 0.002, 0.7528], ["S", "8i", 0.2445, 0.25, 0.999]], "relaxed_in": "r²SCAN", "starting_structure": "a calculated one from the Alexandria database"}, "values": {"filled_shells": {"Ag 4d": {"electrons_per_atom": 9.9, "centre_eV": -3.63, "lower_mark_eV": -4.8, "upper_mark_eV": -2.1}, "Bi 6s": {"electrons_per_atom": 2.0, "centre_eV": -10.74, "lower_mark_eV": -14.5, "upper_mark_eV": -3.4}, "Bi 6p": {"electrons_per_atom": 2.2, "centre_eV": null, "lower_mark_eV": null, "upper_mark_eV": -1.9}, "Sb 5s": {"electrons_per_atom": 2.0, "centre_eV": -8.58, "lower_mark_eV": -13.2, "upper_mark_eV": -1.3}, "Sb 5p": {"electrons_per_atom": 2.3, "centre_eV": null, "lower_mark_eV": null, "upper_mark_eV": -2.1}, "S 3p": {"electrons_per_atom": 4.7, "centre_eV": -3.44, "lower_mark_eV": -6.1, "upper_mark_eV": -1.1}}, "shares_within_0.3_eV_of_the_valence_band_top_percent": {"S 3p": 66, "Ag 4d": 15, "Sb 5s": 12, "Bi 6s": 2, "Bi 6p": 1, "Sb 5p": 1, "the rest": 3}, "shares_within_0.3_eV_of_the_conduction_band_bottom_percent": {"Sb 5p": 44, "Bi 6p": 11, "S 3p": 9, "the rest": 35}, "shares_of_the_highest_filled_state_percent": {"S 3p": 66, "Ag 4d": 15, "Sb 5s": 14, "Bi 6p": 3, "the rest": 2}, "shares_of_the_lowest_empty_state_percent": {"Sb 5p": 49, "Bi 6p": 9, "S 3p": 6, "Ag 4d": 1, "the rest": 36}}, "ground_state": {"method": "r²SCAN", "program": "our DFT code", "energy_above_hull_meV_per_atom": 46, "magnetic_order": "none"}, "notes_on_the_results": {"notes": ["Part of Bi 6p lies far down, among the s bands, which pull its lower mark down to −13.2 eV, and can pull its centre too, which comes out at −5.18 eV, so neither is given as a value.", "Part of Sb 5p lies far down, among the s bands, which pull its lower mark down to −12.7 eV, and can pull its centre too, which comes out at −5.17 eV, so neither is given as a value."]}, "run_times": {"this_property": ["Our DFT code, r²SCAN single point with density of states (16 atoms, 6×6×6 k-mesh, 10×10×10 k-mesh for the density of states): 42 s on 16 vCPUs (AMD EPYC)."]}}